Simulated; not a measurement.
{"subject": "Diffusion of one Zr adatom at a close-packed step of Nb(110)", "series": ["Adatoms at a close-packed step of Nb(110), in which the adatom changes", "Zr adatoms at a close-packed step of metals' bcc (110) faces, in which the substrate's metal changes"], "substrate": "The cell has Nb₈₀ and one adatom, in 11.33 × 12.24 Å at 90°, and is 25.0 Å high. It was cut from the bcc crystal (a = 3.271 Å in PBEsol), with close-packed rows along x, and its lowest 40 atoms are held. The slab is the vicinal (5 4 1) face, whose straight steps have no kinks and lie only four or five rows apart. The clean slab was relaxed in each semilocal method, also from one random shake, which found nothing lower by over 0.02 eV. No other reconstruction was tried, whatever the real face does.", "method": {"PBEsol": "Plane-wave PAW in the DFT code, with a cutoff of 420 eV (the middle of a smooth one), 3 × 3 k-points centred on Γ, Gaussian smearing of 0.15 eV extrapolated to zero, and a dipole correction. Sites and saddles were run without spin, unless a test of each found a lower magnetic state. Each site and saddle is converged to 0.03 eV/Å on DFT's own forces, and each saddle's DFT curvature along its path is negative or nearly zero, unless a doubt says otherwise. Forces had an SCF tolerance of 1e-6 eV an atom, which is looser than the default. Each energy had the default, and the program's search for lower electronic states. In a magnetic slab that search keeps the order of the slab's moments.", "r²SCAN+rVV10": "Converged in the same way at its own lattice constant (+0.7%), with a cutoff of 450 eV. Its points began at PBEsol's, and it had no search of its own for other sites or paths.", "RPBE": "Converged in the same way at its own lattice constant (+1.8%), with a cutoff of 420 eV. Its points began at PBEsol's, and it had no search of its own for other sites or paths.", "search": "The learned potential PET-MAD-S v1.6.0 and then PET-OMAD-S v1.0.0, corrected to this case's 27 PBEsol points, proposed the structures. From 25 unlike places it found 2 sites and traced 2 paths between sites, and 1 exchange with one surface atom, of which DFT followed the lowest if it came within about 0.6 eV of the hops. Every energy here is DFT's, but which sites a saddle joins, and the stability of each point in other directions, rest on that corrected potential.", "left_out": "The energies have no zero-point or thermal part, and no spin–orbit coupling. The cell is neutral, and the surface has no defects but those named."}, "known_errors": ["Against 5 measured barriers along steps, r²SCAN+rVV10's median error is 35% (0.27 eV), and against 10 measured Ehrlich–Schwoebel barriers it is 0.15 eV (120% of their mean size), with 0.68 eV the worst. PBEsol's are 39% and 136%, and RPBE's 30% and 98%. Always guessing the median measured value would err by 18% and 0.05 eV (44%), so both miss our marks. It was noticed afterwards that one measured descent probably counts from a trap at the step's brink. Counted so, r²SCAN+rVV10's median error falls to 0.10 eV (85%), which still misses. Real steps have kinks, at which descent can be easier. On flat faces, mostly of metals, r²SCAN+rVV10's barriers have a median error of 26% against 87 measurements, which misses our mark of 20%.", "Against 26 measured adsorption energies of metal atoms, nearly all on metals, r²SCAN+rVV10's median error is 26% (0.53 eV; always guessing the measured median gives 15%), and it binds too strongly in 21. That misses our mark of 10%.", "A harder search from other starts, begun on another potential, was made for 7 random cases of this sort (1 slower one had not ended, and may do worse). It changed none of 27 barriers by over 0.03 eV, and 1 more had a value in only one of the searches. Rearranged structures are only met by chance, and it met one over 0.1 eV below the usual search's lowest in none of those cases.", "In 4 random cases at steps, one more layer with a finer k-mesh and more vacuum changed barriers by a mean of 0.02 eV (4% of their mean size) and at most 0.05 eV, and adsorption energies by a mean of 0.01 eV (1% or less of their mean size) and at most 0.01 eV. It changed one case's Ehrlich–Schwoebel barriers by more, from +0.09 to -0.06 eV by a hop, and from -0.07 to -0.16 by exchange. Wider terraces weren't tried. "], "meanings": "An adsorption energy is from the clean slab and the free atom, and is negative where the atom binds. The terrace's hop runs along the step, between the first and second rows behind the edge's own. A barrier for descending counts from the lowest site at the brink, or from the terrace's if the brink has none. An Ehrlich–Schwoebel barrier is the descent's saddle less that of the terrace's hop. In an exchange the adatom takes the place of an atom of the edge, and pushes it out to the step's foot. Exchange on the terrace and along the foot isn't covered, though on some (100) faces it is the terrace's easier move.", "doubts": ["Some of these results are doubtful; see the notes after them."], "energies_eV": {"barrier for hopping along the step's foot": {"PBEsol": 0.296, "r²SCAN+rVV10": 0.283, "RPBE": 0.277}, "barrier for descending by a hop": {"PBEsol": 1.361, "r²SCAN+rVV10": 1.309, "RPBE": 1.296}, "barrier for descending by exchange": {"PBEsol": 0.535, "r²SCAN+rVV10": 0.528, "RPBE": 0.531}, "adsorption energy at the step's foot": {"PBEsol": -7.092, "r²SCAN+rVV10": -6.28, "RPBE": -5.902}}, "not_found": ["PBEsol has no barrier for hopping on the terrace, as its search found no stable site or no path for that."], "agreement_between_methods": ["The barrier for hopping along the step's foot spans 0.019 eV among these 3 methods, or 7% of their mean size.", "The adsorption energy at the step's foot spans 1.190 eV among these 3 methods, or 19% of their mean size.", "Of descent by a hop and descent by exchange, descent by exchange is lower in PBEsol, r²SCAN+rVV10 and RPBE.", "They agree on the sign of each energy that more than one of them gives."], "rates_per_second": {"about": "At 25, 100, 250 and 400 °C, for crossing one copy of that saddle from the site that its barrier counts from, by transition-state theory with no tunnelling or recrossing. Every method takes PBEsol's prefactors, which treat the adatom alone, on a held slab, as a quantum harmonic oscillator. The prefactors haven't been checked against measurements, and an error of 0.1 eV in a barrier changes a rate 49-fold at 25 °C and 5.6-fold at 400 °C.", "hopping along the step's foot": {"prefactor": "2.1e12, 2.1e12, 2.1e12, 2.1e12 (from vibrations of 2.0, 2.9 and 4.9 THz at the site, and 3.0 and 4.7 THz across the saddle)", "PBEsol": "2.1e7, 2.1e8, 2.9e9, 1.3e10", "r²SCAN+rVV10": "3.5e7, 3.2e8, 3.9e9, 1.6e10", "RPBE": "4.4e7, 3.8e8, 4.5e9, 1.8e10", "fastest_over_slowest": "2.1, 1.8, 1.5, 1.4"}, "descending by a hop": {"prefactor": "2.2e12, 2.1e12, 2.1e12, 2.1e12 (from vibrations of 1.7, 2.2 and 5.1 THz at the site, and 1.9 and 4.7 THz across the saddle)", "PBEsol": "2.1e-11, 8.9e-7, 1.7e-1, 1.4e2", "r²SCAN+rVV10": "1.6e-10, 4.5e-6, 5.2e-1, 3.4e2", "RPBE": "2.7e-10, 6.7e-6, 7.0e-1, 4.2e2", "fastest_over_slowest": "13, 7.5, 4.2, 3.1"}, "descending by exchange": {"prefactor": "2.1e12, 2.1e12, 2.1e12, 2.1e12 (assumed to be that for hopping along the step's foot, so these rates may be tenfold off or more)", "PBEsol": "1.9e3, 1.2e5, 1.5e7, 2.1e8", "r²SCAN+rVV10": "2.5e3, 1.5e5, 1.7e7, 2.3e8", "RPBE": "2.2e3, 1.4e5, 1.6e7, 2.2e8", "fastest_over_slowest": "1.3, 1.2, 1.2, 1.1"}}, "sites_and_saddles_in_PBEsol": {"site at the brink": {"nearest_neighbours_A": "1 Nb at 2.50, 1 Nb at 2.70, 1 Nb at 2.90", "distance_beyond_the_edge's_row_A": -1.16, "height_over_the_edge's_row_A": 1.98, "most_displaced_atom_of_the_slab": "Nb, by 0.20 Å", "adatom's_Bader_charge_e": 0.37, "adatom's_Hirshfeld_moment_muB": 0.0, "change_in_the_work_function_eV": -0.38, "atoms_around_the_adatom_A": "Zr 0.00 0.00 0.00; Nb -0.62 -1.71 -1.72; Nb 1.23 1.00 -2.19; Nb -1.65 1.05 -2.13; Nb 2.21 -1.54 -1.67; Nb -3.48 -1.45 -1.70; Nb 0.30 -0.79 -4.10"}, "saddle of the descent by a hop": {"nearest_neighbours_A": "1 Nb at 2.51, 1 Nb at 2.52", "distance_beyond_the_edge's_row_A": 0.82, "height_over_the_edge's_row_A": 1.69, "most_displaced_atom_of_the_slab": "Nb, by 0.19 Å", "adatom's_Bader_charge_e": 0.4, "adatom's_Hirshfeld_moment_muB": 0.0, "change_in_the_work_function_eV": -0.39, "adatom's_rough_share_of_the_motion_along_the_path": 0.92, "atoms_around_the_adatom_A": "Zr 0.00 0.00 0.00; Nb 1.54 0.52 -1.92; Nb -1.51 0.51 -1.95; Nb 0.48 2.99 -2.13; Nb 0.48 -1.46 -3.48; Nb -0.44 1.24 -4.18"}, "saddle of the descent by exchange": {"nearest_neighbours_A": "1 Nb at 2.51, 1 Nb at 2.72, 1 Nb at 2.77, 1 Nb at 2.91", "distance_beyond_the_edge's_row_A": -0.84, "height_over_the_edge's_row_A": 1.42, "most_displaced_atom_of_the_slab": "Nb, by 1.09 Å, with its neighbours 1 Nb at 2.43, 1 Zr at 2.51, 1 Nb at 2.81 Å", "adatom's_Bader_charge_e": 0.35, "adatom's_Hirshfeld_moment_muB": 0.0, "change_in_the_work_function_eV": -0.29, "adatom's_rough_share_of_the_motion_along_the_path": 0.39, "atoms_around_the_adatom_A": "Zr 0.00 0.00 0.00; Nb -0.42 -2.19 -1.17; Nb -1.41 1.57 -1.72; Nb 1.56 1.58 -1.66; Nb 2.42 -1.10 -1.19; Nb 0.50 -0.39 -3.36; Nb -3.24 -1.04 -1.22"}, "site at the step's foot": {"nearest_neighbours_A": "1 Nb at 2.73, 1 Nb at 2.75, 1 Nb at 2.82, 1 Nb at 2.94", "distance_beyond_the_edge's_row_A": 2.7, "height_over_the_edge's_row_A": 0.02, "most_displaced_atom_of_the_slab": "Nb, by 0.08 Å", "adatom's_Bader_charge_e": 0.44, "adatom's_Hirshfeld_moment_muB": 0.0, "change_in_the_work_function_eV": -0.17, "atoms_around_the_adatom_A": "Zr 0.00 0.00 0.00; Nb 1.17 0.78 -2.34; Nb -0.66 -1.91 -1.87; Nb -0.71 2.69 -0.47; Nb -1.72 0.77 -2.25; Nb 2.07 2.58 -0.52; Nb 2.20 -1.87 -1.81"}, "saddle along the step's foot": {"nearest_neighbours_A": "1 Nb at 2.60, 1 Nb at 2.78, 1 Nb at 2.81", "distance_beyond_the_edge's_row_A": 2.71, "height_over_the_edge's_row_A": 0.02, "most_displaced_atom_of_the_slab": "Nb, by 0.19 Å", "adatom's_Bader_charge_e": 0.44, "adatom's_Hirshfeld_moment_muB": 0.0, "change_in_the_work_function_eV": -0.17, "adatom's_rough_share_of_the_motion_along_the_path": 0.94, "atoms_around_the_adatom_A": "Zr 0.00 0.00 0.00; Nb -0.31 0.81 -2.45; Nb 0.74 -1.92 -1.88; Nb 0.60 2.70 -0.49; Nb -2.09 -1.86 -1.79; Nb 2.49 0.75 -2.19; Nb -2.12 2.62 -0.50; Nb -3.13 0.75 -2.25"}}, "clean_surface": {"work_function_eV": {"PBEsol": 4.31, "r²SCAN+rVV10": 4.35, "RPBE": 4.05}, "largest_Hirshfeld_moment_of_an_atom_muB": {"PBEsol": 0.0, "r²SCAN+rVV10": 0.54, "RPBE": 0.13}}, "free_atom": {"moment_muB": {"PBEsol": 4.0, "r²SCAN+rVV10": 4.0, "RPBE": 2.0}, "note": "Each is that method's lowest state, while the real atom has 2 unpaired electrons (by ASE's table)."}, "notes_on_the_results": {"doubts": ["The clean slab is magnetic in r²SCAN+rVV10 (up to 0.54 μB on an atom) and RPBE (up to 0.13 μB on an atom), but not in PBEsol. That magnetism may be an error of the functional, which its values then carry."]}, "run_times": ["r²SCAN+rVV10 relaxation of a bulk metal in the DFT code (1 atoms): 10 s on 8 vCPUs (AMD EPYC).", "r²SCAN+rVV10 relaxation of a clean slab (80 atoms): 3,319 s on 16 vCPUs (AMD EPYC).", "PBEsol relaxation of a bulk metal in the DFT code (1 atoms): 8 s on 8 vCPUs (AMD EPYC).", "PBEsol relaxation of a clean slab, 2 runs (80 atoms): 284 to 636 s each on 16 vCPUs (AMD EPYC).", "search for sites and paths on the learned potential PET-MAD-S v1.6.0 (81 atoms): 295 s on 8 vCPUs (AMD EPYC).", "PBEsol single points that steer the search in the DFT code, 5 runs (81 atoms): 10 to 25 s each on one H100.", "search for sites and paths on the learned potential PET-OMAD-S v1.0.0, corrected to the DFT points so far, 3 runs (81 atoms): 169 to 197 s each on 8 vCPUs (AMD EPYC, Intel Xeon).", "PBEsol points that settle a minimum, and its search for lower states, in the DFT code, 2 runs (81 atoms): 37 to 72 s each on one H100.", "PBEsol points that settle a saddle, and its search for lower states, in the DFT code, 3 runs (81 atoms): 42 to 75 s each on one H100.", "PBEsol single point of a clean slab, with the search for lower states, in the DFT code (80 atoms): 527 s on 16 vCPUs (AMD EPYC).", "PBEsol states of a free atom in the DFT code (1 atoms): 100 s on 8 vCPUs (AMD EPYC).", "PBEsol single points for the adatom's vibrations in the DFT code, 4 runs (81 atoms): 23 to 24 s each on one H100.", "r²SCAN+rVV10 single point of a clean slab, with the search for lower states, in the DFT code (80 atoms): 2,177 s on 16 vCPUs (AMD EPYC).", "r²SCAN+rVV10 states of a free atom in the DFT code (1 atoms): 291 s on 8 vCPUs (AMD EPYC).", "r²SCAN+rVV10 points that settle a minimum, and its search for lower states, in the DFT code, 2 runs (81 atoms): 110 to 117 s each on one H100.", "r²SCAN+rVV10 points that settle a saddle, and its search for lower states, in the DFT code, 3 runs (81 atoms): 134 to 175 s each on one H100.", "RPBE relaxation of a bulk metal in the DFT code (1 atoms): 8 s on 8 vCPUs (AMD EPYC).", "RPBE relaxation of a clean slab, 2 runs (80 atoms): 337 to 969 s each on 16 vCPUs (AMD EPYC).", "RPBE single point of a clean slab, with the search for lower states, in the DFT code (80 atoms): 1,396 s on 16 vCPUs (AMD EPYC).", "RPBE states of a free atom in the DFT code (1 atoms): 22 s on 8 vCPUs (AMD EPYC).", "RPBE points that settle a minimum, and its search for lower states, in the DFT code, 2 runs (81 atoms): 82 to 89 s each on one H100.", "RPBE points that settle a saddle, and its search for lower states, in the DFT code, 3 runs (81 atoms): 74 to 119 s each on one H100."]}